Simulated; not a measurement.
{"formula": "La2Ru2In", "space_group": "Immm", "property": "orbital make-up of the electronic states", "method": {"name": "r²SCAN, with Löwdin's projections of the states", "program": "our DFT code", "known_error": "In our tests on 61 crystals, our DFT code and VASP agreed within 0.05 eV on a centre and 1 point on a share nine times in ten, but another choice of orbitals often changes a share by 10 to 60% of itself, and typically moves a centre by 0.1 eV, or by 0.3 for an early metal's d and 0.7 for a metal's p."}, "notes": ["Our DFT code projects the states on free atoms' orbitals, made orthogonal by Löwdin's method, and our own script averages over energy, so counts and shares are approximate.", "A shell's centre is the mean energy of the middle 80% of its filled states, over all its element's atoms, and its marks are the means around their 10% and 90% points. Its count includes its share of the bonds, so a formally empty shell has one too.", "Energies are from the Fermi level, and states are counted down to −12 eV, or −17 for La 5d, In 5s and In 5p. A shell may have gaps between its marks, so its centre is a mean and needn't be a level. Weight in a distant band can pull a mark far out, and the centre too.", "Densities of states are of both spins, and are converged to about 5%, except beside narrow peaks and in dips. Those at the Fermi level are averaged over about 0.1 eV, so beside a steep edge they take in its tail.", "The rest of the states lies in shells that aren't named, such as most elements' outer s, or in no orbital, as between the atoms. Most metals' empty p shells aren't projected on, so their neighbours' counts and shares take in part of that weight.", "The d shell of La is wide enough to take in part of the neighbours' states, so its weight in the filled states and at the Fermi level can be too high.", "The f shell of La is empty in the free atom, so its count is mixed in from other states, and its weight in the filled states and at the Fermi level depends much on the projection.", "These states are calculated without spin–orbit coupling, which would split In 5p."], "structure": {"cell": {"a": 4.51, "b": 5.918, "c": 8.873}, "sites": [["La", "4i", 0, 0, 0.2915], ["Ru", "4g", 0, 0.291, 0], ["In", "2b", 0, 0.5, 0.5]], "relaxed_in": "r²SCAN", "starting_structure": "a calculated one from the Alexandria database"}, "values": {"filled_shells": {"La 5d": {"electrons_per_atom": 2.1, "centre_eV": -1.97, "lower_mark_eV": -4.6, "upper_mark_eV": -0.4}, "La 4f": {"electrons_per_atom": 0.2, "centre_eV": -1.4, "lower_mark_eV": -2.8, "upper_mark_eV": -0.2}, "Ru 4d": {"electrons_per_atom": 7.4, "centre_eV": -1.81, "lower_mark_eV": -3.0, "upper_mark_eV": -0.5}, "In 5s": {"electrons_per_atom": 1.1, "centre_eV": -5.93, "lower_mark_eV": -6.4, "upper_mark_eV": -3.0}, "In 5p": {"electrons_per_atom": 2.0, "centre_eV": -2.17, "lower_mark_eV": -5.0, "upper_mark_eV": -0.5}}, "states_at_the_fermi_level_per_eV_per_atom": 0.87, "mean_states_per_eV_per_atom_in_ranges_from_the_fermi_level": {"−1.5 to 0 eV": 1.17, "−0.3 to 0 eV": 1.06, "0 to 0.3 eV": 0.67, "0 to 1.5 eV": 0.86}, "shares_at_the_fermi_level_percent": {"Ru 4d": 47, "La 5d": 28, "In 5p": 12, "La 4f": 3, "In 5s": 1, "the rest": 10}, "states_at_the_fermi_level_per_eV_per_atom_of_its_element": {"La 5d": 0.6, "La 4f": 0.074, "Ru 4d": 1.02, "In 5s": 0.033, "In 5p": 0.51}}, "ground_state": {"method": "r²SCAN", "program": "our DFT code", "energy_above_hull_meV_per_atom": 73, "magnetic_order": "none"}, "notes_on_the_results": {"notes": ["Within 1.5 eV of the Fermi level the density of states, per eV and atom and averaged over about 0.1 eV, is highest (1.76) at −1.30 eV. Within 1.5 eV of the Fermi level it is lowest (0.48) at +0.30 eV."]}, "run_times": {"this_property": ["Our DFT code, r²SCAN single point with density of states (5 atoms, 10×10×10 k-mesh, 18×18×18 k-mesh for the density of states): 35 s on 16 vCPUs (Intel Xeon)."]}}